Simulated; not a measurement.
{"formula": "NaCo3(HPO4)2(PO4)", "space_group": "C2/c", "property": "orbital make-up of the electronic states", "method": {"name": "r²SCAN+U (U = 2.3 eV on Co), with Löwdin's projections of the states", "program": "our DFT code", "known_error": "In our tests on eleven compounds of Cr to Ni, VASP's U, which acts on other orbitals than our DFT code's, gave the d states 1 to 9 points more of the valence edge, in one made the lowest empty state another band's, and moved the d states' centre up by up to 0.4 eV and the anion's p down by up to 0.6 in the five where those were compared, while another choice of orbitals often changes a share by 10 to 60% of itself."}, "notes": ["Our DFT code projects the states on free atoms' orbitals, made orthogonal by Löwdin's method, and our own script averages over energy, so counts and shares are approximate.", "A shell's centre is the mean energy of the middle 80% of its filled states, over all its element's atoms, and its marks are the means around their 10% and 90% points. Its count includes its share of the bonds, so a formally empty shell has one too.", "What a shell has below the lowest energy that is counted, as in the 2s bands of N, O and F, is left out, so its count can be short.", "Energies are from the valence-band top, and states are counted down to −12 eV. A shell may have gaps between its marks, so its centre is a mean and needn't be a level. Weight in a distant band can pull a mark far out, and the centre too.", "The U lowers the filled states of the shell that it acts on and raises the empty ones, so these figures depend on its size.", "The shares of the highest filled and the lowest empty state are means over any states that are degenerate with them. Those within 0.3 eV can differ, since a flatter band nearby can outweigh that state.", "The rest of the states lies in shells that aren't named, such as most elements' outer s, or in no orbital, as between the atoms. Most metals' empty p shells aren't projected on, so their neighbours' counts and shares take in part of that weight.", "The remaining notes are on the crystal's structure and ground state.", "In our tests on oxides, the gap in r²SCAN with a U missed measured ones by 0.5 eV on average, and was about as often too wide as too narrow.", "r²SCAN+U can choose the wrong magnetic order, or give one to a crystal that really has none."], "caution": "The crystal's structure or ground state is in some doubt; see the notes after the results.", "values": {"filled_shells": {"Co 3d": {"electrons_per_atom": 7.2, "centre_eV": -2.42, "lower_mark_eV": -5.3, "upper_mark_eV": -0.2}, "H 1s": {"electrons_per_atom": 0.4, "centre_eV": -8.56, "lower_mark_eV": -9.9, "upper_mark_eV": -5.1}, "P 3p": {"electrons_per_atom": 1.1, "centre_eV": -5.98, "lower_mark_eV": -7.9, "upper_mark_eV": -3.0}, "O 2p": {"electrons_per_atom": 5.1, "centre_eV": -3.79, "lower_mark_eV": -7.5, "upper_mark_eV": -1.1}}, "shares_within_0.3_eV_of_the_valence_band_top_percent": {"Co 3d": 70, "O 2p": 29, "the rest": 1}, "shares_within_0.3_eV_of_the_conduction_band_bottom_percent": {"Co 3d": 96, "O 2p": 2, "the rest": 2}, "shares_of_the_highest_filled_state_percent": {"Co 3d": 61, "O 2p": 37, "the rest": 1}, "shares_of_the_lowest_empty_state_percent": {"Co 3d": 96, "O 2p": 2, "the rest": 2}}, "structure": {"cell": {"a": 11.87, "b": 12.093, "c": 6.539, "beta": 114.03}, "sites": [["Na", "4e", 0, 0.0445, 0.25], ["Co", "4e", 0, 0.7199, 0.25], ["Co", "8f", 0.2113, 0.1614, 0.6255], ["H", "8f", 0.1186, 0.4927, 0.8132], ["P", "4e", 0, 0.3156, 0.25], ["P", "8f", 0.2163, 0.1118, 0.1093], ["O", "8f", 0.0349, 0.2412, 0.4609], ["O", "8f", 0.108, 0.3911, 0.2683], ["O", "8f", 0.1426, 0.409, 0.8469], ["O", "8f", 0.1532, -0.0005, 0.5957], ["O", "8f", 0.1553, 0.1743, 0.8876], ["O", "8f", 0.215, 0.1792, 0.3048]], "relaxed_in": "r²SCAN+U (U = 2.3 eV on Co)", "starting_structure": "a calculated one from the Materials Project"}, "ground_state": {"method": "r²SCAN+U", "program": "our DFT code", "energy_above_hull_meV_per_atom": 0, "magnetic_order": "antiferromagnetic", "kind_of_order_is_decided_in_this_method": false}, "notes_on_the_results": {"notes": ["The remaining notes are on the crystal's structure and ground state.", "The magnetic order is undecided, since the lowest states are too close to rank with confidence.", "The electrons with a U may settle in several states, and this is the lowest that a search found in this cell."]}, "run_times": {"this_property": ["Our DFT code, r²SCAN+U single point with density of states (42 atoms, 45 k-points, 490-point k-mesh for the density of states, spin-polarised): 12 min on 16 vCPUs (AMD EPYC)."]}}